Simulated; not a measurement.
{"formula": "Gd3NbO7", "space_group": "Cmcm", "property": "Bader charges", "method": {"name": "r²SCAN, with Bader's analysis of the density", "program": "our DFT code", "known_error": "In our tests on over 100 crystals, our DFT code's and VASP's mean charges of an element differed by 0.01 e in the median, and by about 0.3 e at most, in perchlorates, where our DFT code's match a calculation with all the electrons."}, "notes": ["Sites are numbered by element in the order of the structure's list, and are given only where an element's atoms differ by 0.05 e or more.", "A Bader charge is not an oxidation state: in a salt it's usually smaller, and in an alloy it also counts how the atoms share the space.", "Our own script averages the atoms' charges, and gives any maximum of the density on a bond between two like atoms of a non-metal or metalloid to those atoms.", "The remaining notes are on the crystal's structure and ground state.", "In a wide-gap oxide of Ti, V, Nb, Ta, Mo or W, the gap in r²SCAN is typically 0 to 15% below the measured edge of absorption, by our tests.", "r²SCAN can choose the wrong magnetic order, or give one to a crystal that really has none."], "caution": "The crystal's structure or ground state is in some doubt; see the notes after the results.", "values": {"mean_charges_e": {"Gd": 2.18, "Nb": 2.9, "O": -1.35}, "charges_of_unlike_sites_e": {"O1": -1.38, "O2": -1.32, "O3": -1.41, "O4": -1.33}, "mean_basin_volumes_Å3": {"Gd": 14.4, "Nb": 8.9, "O": 14.0}}, "structure": {"cell": {"a": 7.479, "b": 10.617, "c": 7.563}, "sites": [["Gd", "4a", 0, 0, 0], ["Gd", "8g", 0.2325, 0.2678, 0.25], ["Nb", "4b", 0, 0.5, 0], ["O", "4c", 0, 0.1365, 0.25], ["O", "4c", 0, 0.4361, 0.25], ["O", "4c", 0, 0.871, 0.25], ["O", "16h", 0.1952, 0.3765, 0.5315]], "relaxed_in": "r²SCAN", "starting_structure": "a calculated one from the Materials Project"}, "ground_state": {"method": "r²SCAN", "program": "our DFT code", "energy_above_hull_meV_per_atom": 0, "magnetic_order": "antiferromagnetic", "kind_of_order_is_decided_in_this_method": false}, "notes_on_the_results": {"notes": ["The remaining notes are on the crystal's structure and ground state.", "The magnetic order is undecided, since the lowest states are too close to rank with confidence.", "The gap depends on the order: in r²SCAN and on the same k-points, another state, with a net moment of 7.0 μB per formula unit, has a gap that is 0.19 eV narrower."]}, "run_times": {"this_property": ["Our DFT code, r²SCAN single point with Bader charges (22 atoms, 128 k-points, spin-polarised): 54 s on 16 vCPUs (AMD EPYC)."]}}